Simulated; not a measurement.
{"formula": "LaCu4Si3", "space_group": "P4/mmm", "property": "optical response and colour of a metal", "method": {"name": "r²SCAN", "program": "dft", "known_error": "In our tests on 21 metals, its reflectance near 633 nm missed the measured one by 4 percentage points in the median, but by 19 to 28 in copper, TiN and AuAl₂, and in an earlier test by 38 in VN."}, "notes": ["The spectrum is that of independent particles, without local fields or spin–orbit coupling. The free electrons' damping isn't calculated, but taken as 0.1 eV. The transitions between bands are smeared by 0.1 eV, and their lifetimes, which would smooth peaks and dips, are left out.", "A reflectance is a flat surface's at normal incidence, and the colour is that of its mirror reflection in daylight. They and ε are means over polarisations. The film is free-standing and has that mean ε, and the sunlight is AM1.5G. The sphere is far smaller than the wavelength, and a value for a range is a mean over photon energy. The dip is the lowest clear local minimum from 390 to 750 nm, and its place is only rough.", "r²SCAN puts the filled d bands of Cu too high, so any transitions from them begin too low, in a true metal by some tenths of an eV. r²SCAN misplaces the f levels of La, so the transitions from or to them are unreliable.", "The lowest plasmon is taken as the first energy at which ε₁ rises through zero with an ε₂ under 2, or under 5 if that zero is sharp. The strongest peak of energy loss can lie far higher. Over 8 eV ε₁ often grazes zero, so the plasmon can be many eV wide, and another zero could have counted. Its energy hasn't been tested against measurement."], "values": {"unscreened_plasma_energy_of_free_electrons_eV": 5.57, "least_unscreened_plasma_energy_over_polarisations_eV": 4.96, "polarisation_of_plasmon_and_onset": "across c", "lowest_plasmon_eV": 15.13, "interband_onset_eV": null, "reflectance_percent": {"450 nm": 44, "550 nm": 38, "633 nm": 42, "650 nm": 46}, "permittivity_at_633_nm": {"ε1": -1.1, "ε2": 8.4}, "dip_in_reflectance": {"wavelength_nm": 580, "reflectance_percent": 36}, "interband_ε2": {"0.5 eV": 57, "0.75 eV": 28, "1 eV": 17, "1.25 eV": 12, "1.5 eV": 14, "2 eV": 7.8, "3 eV": 14, "5 eV": 8.1}, "plasmonic_quality_−ε1/ε2_at_633_nm": 0.13, "colour_CIELAB": {"L*": 68, "a*": 4, "b*": -6, "C*": 7}, "sunlight_absorbed_by_an_opaque_piece_percent": 42, "daylight_through_a_10_nm_film_percent": 41, "width_of_hyperbolic_range_eV": 0.0, "absorption_of_a_small_sphere_in_water_um2_per_um3": {"400 to 700 nm": 17, "700 to 1350 nm": 8.0}, "mean_interband_ε2_from_800_to_2500_nm": 22}, "structure": {"cell": {"a": 4.091, "c": 7.546}, "sites": [["La", "1a", 0, 0, 0], ["Cu", "4i", 0, 0.5, 0.3293], ["Si", "1b", 0, 0, 0.5], ["Si", "2h", 0.5, 0.5, 0.1595]], "relaxed_in": "r²SCAN", "starting_structure": "a calculated one from the Alexandria database"}, "ground_state": {"method": "r²SCAN", "program": "dft", "energy_above_hull_meV_per_atom": 69, "magnetic_order": "none"}, "notes_on_the_results": {"notes": ["The free electrons' plasma energy is 5.57 eV (5.9 across c and 5.0 along c). The plasmon is given for light polarised across c, where the crystal conducts best. That polarisation's ε₁ first rises through zero at 2.06 eV, but with an ε₂ of 8.8 that is too damped to count as a plasmon. The lowest zero that is sharp, or has little loss, is the plasmon at 15.13 eV.", "Up to 8 eV, the mean ε₂ of the transitions between bands has a local peak of 15 at 2.9 eV. For light polarised across c, the ε₂ of the transitions between bands is already over 1 at 0.3 eV, the lowest energy that is looked at, so no onset is given. A clear window, in which it stays under 1 just above the plasmon, is looked for only where the plasmon lies under 5 eV.", "At 633 nm, by axis, ε is −2.1 + 9.0i across c and 0.84 + 7.2i along c. Depending on the polarisation, it reflects 46% across c and 35% along c, a contrast of 11 points.", "Between 0.5 and 5 eV, a small sphere of it in water absorbs with its most prominent peak at 1.94 eV, where its cross-section for each volume is 22 μm² per μm³ and ε is −2.4 + 9.1i for the polarisation that absorbs most. By 5 eV that cross-section has risen further, to 56. The sphere's plasmon needs ε₁ near −3.5 and a small ε₂.", "From 4.92 eV to 5.72 eV, ε₁ is negative for one polarisation and positive for another, and that is the widest of several such stretches. But to count as hyperbolic it has to be larger in size than ε₂ in both, and no such range is 0.05 eV wide. Within that stretch it comes nearest at 5.10 eV, where ε is −0.52 + 8.4i across c and 0.49 + 8.0i along c."]}, "run_times": {"this_property": ["r²SCAN single point with independent-particle optics (8 atoms, 486 k-points, 102 bands, k·p interpolation between the k-points): 63 s on 4 vCPUs (AMD EPYC)."]}}